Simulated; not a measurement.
{"material": "amorphous La₀.₈Ti₀.₂O₁.₆ on InGaAs₂", "family": "amorphous insulators on silicon, germanium and other cubic channels", "design": {"channel": "InGaAs2", "host": "La", "guest": "Ti", "share": 0.2, "nitrogen": 0}, "what": "one periodic stack of amorphous La₀.₈Ti₀.₂O₁.₆ and InGaAs₂(001), with two interfaces", "formula": "Ga24In24La40Ti10As40O92", "method": "A stack is periodic, with two abrupt interfaces on InGaAs₂(001), and has no native oxide, interlayer, hydrogen or fixed charge. Both of the channel's faces end in Ga and In. The insulator has just enough extra anions to take the electrons of the faces' cut bonds. The channel is an unstrained, ordered cell of eight atoms, and not a random alloy. The insulator was melted and quenched between the faces by the learned potential PET-MAD, with every mass set to 25 u, under restraints that keep the channel whole, its back bonds free of anions, the anions apart and the film unpolarised. Then r²SCAN relaxed it for up to about eight steps at one k-point, with the channel's inner planes held, and lined up the two sides by the potentials at their atoms. The insulator's edges are medians over 6 cells of the glass alone, which PET-MAD quenched and r²SCAN relaxed. They are from PBE0 with 1/ε∞ of exact exchange, in one snapshot of PET-MAD's zero-point and 300 K vibrations. The channel's edges are HSE06's at r²SCAN's lattice, with the valence edge raised as spin–orbit coupling raises r²SCAN's. The code is our DFT code, but for the channel's lattice and spin–orbit shift and the glass's ε∞, which are VASP's.", "check_against_measurements": {"summary": "This method failed its check, against internal photoemission from one group on 12 channels and photoemission from seven groups on silicon. Between channels, a change in the insulator's conduction edge over the channel's valence edge was 0.68 eV off (root mean square), where 0.5 was allowed and predicting no change gives 0.70. A change of insulator was 0.69 eV off for electrons, against 0.64, and 0.87 for holes, against 0.92. Without silica, both were about twice as far off as predicting no change. Against internal photoemission, the conduction edges of insulators other than silica lay 0.5 eV too low on silicon, on average, and 0.5 eV too high on germanium. Barriers for holes were 0.7 eV too high on average, and Al₂O₃'s and HfO₂'s on silicon 0.9 to 2.3 eV too high. Nine of the alloy channels weren't compared, SiGe among them. The channel's gap, which the barrier for electrons subtracts, is unchecked, as are the density, the permittivity and the bonds.", "properties": {}}, "caveats": ["The potential feels no long-range field, and it sets where the ions near the interface end up, and so the interface's dipole. Melting eight pairs again in r²SCAN moved their mean barriers by up to 0.7 eV, and the standard errors leave that out.", "A stack has a gap if r²SCAN gives it over 0.3 eV at its one k-point. The others are averaged in, and the mean is unsound if they are the majority.", "By our own rule, a cell is partly crystallised if its cations' strongest Bragg peak is over half a perfect crystal's. Glassy ones have 0.15 to 0.4 of it, and some lie between.", "The hybrid's gaps of these glasses can miss those of real films by about 2 eV either way. Silica's is 9.9 eV against a measured 8.9 (Afanas'ev and Stesmans, 2000)."], "this_stack": {"electron_barrier_ev": 3.021, "hole_barrier_ev": 1.911, "r2scan_gap_at_one_k_point_ev": 1.512}, "mean_of_all_stacks": {"electron_barrier_ev": 2.928, "hole_barrier_ev": 2.005, "percent_with_a_gap": 100.0}, "partly_crystallised": false, "strongest_bragg_peak_of_the_cations": 0.217, "mean_atom_of_the_channel_faces": {"bonds_to_insulator_anions": 2.125, "bonds_to_insulator_cations": 0.0, "bonds_along_the_face": 0.0, "share_with_under_four_bonds": 0.0}, "largest_force_left_ev_angstrom": 0.258, "quench_ps": 13.8, "structure_from_learned_potential": {"lattice_angstrom": [[11.782, 0.0, 0.0], [0.0, 11.782, 0.0], [0.0, 0.0, 33.542]], "sites_fractional": [["Ga", 0.9621, 0.9736, 0.4433], ["In", 0.2875, 0.2848, 0.4426], ["Ga", 0.0287, 0.4863, 0.4346], ["In", 0.225, 0.7302, 0.432], ["Ga", 0.5292, 0.0275, 0.4453], ["In", 0.7215, 0.2402, 0.4466], ["Ga", 0.4844, 0.4851, 0.4403], ["In", 0.7416, 0.76, 0.4376], ["As", 0.1306, 0.3616, 0.3923], ["As", 0.3931, 0.13, 0.3993], ["As", 0.1018, 0.8796, 0.3948], ["As", 0.392, 0.6298, 0.3964], ["As", 0.6082, 0.3694, 0.3967], ["As", 0.8808, 0.1332, 0.4026], ["As", 0.6082, 0.8838, 0.3951], ["As", 0.8793, 0.6166, 0.3991], ["Ga", 0.9976, 0.2456, 0.3521], ["In", 0.2505, 0.0017, 0.3526], ["Ga", 0.9927, 0.7454, 0.3518], ["In", 0.2555, 0.5047, 0.3509], ["Ga", 0.4992, 0.2486, 0.3504], ["In", 0.7539, 0.0059, 0.353], ["Ga", 0.5007, 0.7538, 0.3507], ["In", 0.7465, 0.4973, 0.3525], ["As", 0.1151, 0.125, 0.3073], ["As", 0.385, 0.375, 0.3073], ["As", 0.1151, 0.625, 0.3073], ["As", 0.385, 0.875, 0.3073], ["As", 0.6151, 0.125, 0.3073], ["As", 0.885, 0.375, 0.3073], ["As", 0.6151, 0.625, 0.3073], ["As", 0.885, 0.875, 0.3073], ["Ga", 0.0, 0.0, 0.2634], ["In", 0.25, 0.25, 0.2634], ["Ga", 0.0, 0.5, 0.2634], ["In", 0.25, 0.75, 0.2634], ["Ga", 0.5, 0.0, 0.2634], ["In", 0.75, 0.25, 0.2634], ["Ga", 0.5, 0.5, 0.2634], ["In", 0.75, 0.75, 0.2634], ["As", 0.1151, 0.375, 0.2195], ["As", 0.385, 0.125, 0.2195], ["As", 0.1151, 0.875, 0.2195], ["As", 0.385, 0.625, 0.2195], ["As", 0.6151, 0.375, 0.2195], ["As", 0.885, 0.125, 0.2195], ["As", 0.6151, 0.875, 0.2195], ["As", 0.885, 0.625, 0.2195], ["Ga", 0.0, 0.25, 0.1756], ["In", 0.25, 0.0, 0.1756], ["Ga", 0.0, 0.75, 0.1756], ["In", 0.25, 0.5, 0.1756], ["Ga", 0.5, 0.25, 0.1756], ["In", 0.75, 0.0, 0.1756], ["Ga", 0.5, 0.75, 0.1756], ["In", 0.75, 0.5, 0.1756], ["As", 0.1151, 0.125, 0.1317], ["As", 0.385, 0.375, 0.1317], ["As", 0.1151, 0.625, 0.1317], ["As", 0.385, 0.875, 0.1317], ["As", 0.6151, 0.125, 0.1317], ["As", 0.885, 0.375, 0.1317], ["As", 0.6151, 0.625, 0.1317], ["As", 0.885, 0.875, 0.1317], ["Ga", 0.0031, 0.0002, 0.0884], ["In", 0.2547, 0.2488, 0.0853], ["Ga", 0.0075, 0.4944, 0.0899], ["In", 0.2557, 0.7452, 0.0893], ["Ga", 0.5041, 0.9999, 0.0862], ["In", 0.7571, 0.2427, 0.0866], ["Ga", 0.497, 0.504, 0.0872], ["In", 0.7488, 0.7496, 0.0874], ["As", 0.1236, 0.386, 0.0404], ["As", 0.3925, 0.1259, 0.037], ["As", 0.1196, 0.8735, 0.0462], ["As", 0.3781, 0.6248, 0.0409], ["As", 0.6328, 0.3851, 0.043], ["As", 0.8973, 0.119, 0.04], ["As", 0.6287, 0.8835, 0.0416], ["As", 0.8935, 0.6181, 0.0475], ["Ga", 0.0038, 0.2601, 0.999], ["In", 0.2668, 0.9646, 0.9987], ["Ga", 0.9981, 0.7502, 0.0058], ["In", 0.2074, 0.5478, 0.9905], ["Ga", 0.553, 0.2373, 0.0008], ["In", 0.7889, 0.9789, 0.992], ["Ga", 0.4932, 0.7654, 0.0035], ["In", 0.8077, 0.4693, 0.0001], ["O", 0.69, 0.8015, 0.8594], ["O", 0.1062, 0.6166, 0.4518], ["Ti", 0.8028, 0.6822, 0.5767], ["O", 0.1117, 0.563, 0.5443], ["O", 0.2264, 0.2141, 0.4948], ["O", 0.6498, 0.0943, 0.4737], ["La", 0.7475, 0.7015, 0.6746], ["La", 0.9561, 0.4266, 0.6398], ["La", 0.3237, 0.4828, 0.7685], ["O", 0.5737, 0.7048, 0.9613], ["O", 0.8418, 0.0632, 0.567], ["O", 0.8097, 0.4821, 0.6965], ["O", 0.6534, 0.7806, 0.491], ["La", 0.6808, 0.352, 0.6613], ["O", 0.3489, 0.3349, 0.8829], ["O", 0.0912, 0.6713, 0.9691], ["O", 0.3925, 0.7184, 0.5653], ["La", 0.2934, 0.5587, 0.8908], ["O", 0.6589, 0.1447, 0.9767], ["La", 0.9771, 0.5102, 0.9105], ["O", 0.51, 0.5408, 0.8857], ["O", 0.4097, 0.1302, 0.8347], ["La", 0.2922, 0.306, 0.9507], ["O", 0.646, 0.1078, 0.7871], ["O", 0.5408, 0.3914, 0.8006], ["La", 0.6775, 0.5261, 0.752], ["O", 0.0909, 0.4047, 0.6952], ["O", 0.0284, 0.2098, 0.8012], ["Ti", 0.0093, 0.7507, 0.6451], ["O", 0.6796, 0.7267, 0.603], ["Ti", 0.5915, 0.4653, 0.8454], ["O", 0.2183, 0.1916, 0.6836], ["O", 0.8499, 0.5067, 0.7874], ["O", 0.3723, 0.1225, 0.917], ["O", 0.2136, 0.6488, 0.7361], ["O", 0.5844, 0.5487, 0.4775], ["La", 0.078, 0.7987, 0.908], ["O", 0.3093, 0.7614, 0.8843], ["La", 0.4923, 0.8056, 0.6157], ["O", 0.7012, 0.3804, 0.8703], ["Ti", 0.4425, 0.2052, 0.8794], ["O", 0.326, 0.8323, 0.6914], ["La", 0.1485, 0.3694, 0.5344], ["O", 0.1091, 0.822, 0.6835], ["La", 0.493, 0.7355, 0.8504], ["O", 0.8954, 0.3381, 0.969], ["Ti", 0.6743, 0.4843, 0.5148], ["O", 0.3833, 0.4291, 0.7022], ["O", 0.6028, 0.5464, 0.6747], ["Ti", 0.1058, 0.0807, 0.9235], ["La", 0.9356, 0.874, 0.7309], ["O", 0.9802, 0.3685, 0.8673], ["O", 0.5078, 0.2352, 0.5609], ["O", 0.2336, 0.9996, 0.5452], ["O", 0.4676, 0.6237, 0.7345], ["O", 0.5859, 0.849, 0.6775], ["La", 0.4566, 0.1945, 0.768], ["O", 0.4179, 0.9968, 0.6245], ["O", 0.6163, 0.2222, 0.7152], ["La", 0.828, 0.7168, 0.8176], ["La", 0.7358, 0.9327, 0.5218], ["O", 0.1154, 0.6253, 0.8733], ["La", 0.7523, 0.7542, 0.9271], ["O", 0.8517, 0.9231, 0.8054], ["O", 0.5032, 0.9269, 0.8804], ["O", 0.8399, 0.2407, 0.7545], ["La", 0.2498, 0.3521, 0.6528], ["O", 0.2692, 0.8068, 0.4845], ["O", 0.916, 0.2456, 0.6699], ["La", 0.8529, 0.3238, 0.8189], ["La", 0.4589, 0.7774, 0.5048], ["O", 0.7688, 0.0278, 0.7097], ["La", 0.9839, 0.636, 0.5049], ["La", 0.4662, 0.8379, 0.7385], ["La", 0.8795, 0.0721, 0.644], ["O", 0.8214, 0.1436, 0.8608], ["O", 0.384, 0.8448, 0.8044], ["O", 0.7668, 0.542, 0.9455], ["La", 0.1619, 0.3134, 0.8337], ["O", 0.7908, 0.3631, 0.6043], ["O", 0.724, 0.3429, 0.4997], ["La", 0.6789, 0.0006, 0.8458], ["O", 0.7294, 0.7105, 0.7472], ["La", 0.4163, 0.0584, 0.5581], ["La", 0.2326, 0.6336, 0.5888], ["La", 0.2041, 0.0035, 0.6673], ["La", 0.0009, 0.5486, 0.7407], ["La", 0.7235, 0.2265, 0.5649], ["O", 0.4367, 0.9805, 0.4864], ["O", 0.9944, 0.4435, 0.4861], ["O", 0.8546, 0.8774, 0.4634], ["O", 0.039, 0.0314, 0.7131], ["Ti", 0.466, 0.3759, 0.5787], ["O", 0.0015, 0.7294, 0.7783], ["O", 0.5504, 0.9108, 0.5562], ["O", 0.3705, 0.4189, 0.4678], ["O", 0.984, 0.0041, 0.9089], ["O", 0.1962, 0.9623, 0.9396], ["O", 0.1365, 0.4846, 0.7932], ["Ti", 0.7287, 0.1439, 0.7427], ["O", 0.8945, 0.637, 0.6177], ["O", 0.1232, 0.8844, 0.8457], ["La", 0.5292, 0.0026, 0.9426], ["O", 0.7929, 0.5765, 0.534], ["O", 0.7218, 0.9572, 0.9342], ["Ti", 0.4535, 0.5568, 0.6861], ["O", 0.3576, 0.5067, 0.9569], ["O", 0.0674, 0.0413, 0.6213], ["O", 0.2902, 0.2903, 0.7811], ["O", 0.0377, 0.0007, 0.4903], ["O", 0.1041, 0.3585, 0.6015], ["O", 0.106, 0.1918, 0.9635], ["O", 0.6847, 0.1582, 0.6302], ["O", 0.6458, 0.5907, 0.8221], ["O", 0.3581, 0.6391, 0.6528], ["La", 0.0417, 0.9569, 0.5617], ["O", 0.1542, 0.1298, 0.8755], ["Ti", 0.2255, 0.7109, 0.688], ["La", 0.1811, 0.713, 0.8107], ["O", 0.4053, 0.8749, 0.9787], ["O", 0.8742, 0.7947, 0.5503], ["La", 0.3123, 0.9584, 0.8621], ["O", 0.9371, 0.6894, 0.6965], ["O", 0.8946, 0.829, 0.9751], ["O", 0.4822, 0.3639, 0.631], ["O", 0.4523, 0.0329, 0.7279], ["O", 0.1306, 0.6238, 0.6522], ["O", 0.1537, 0.4469, 0.9356], ["La", 0.9864, 0.0382, 0.8356], ["La", 0.7556, 0.2291, 0.9172], ["O", 0.8949, 0.86, 0.6524], ["O", 0.4942, 0.3114, 0.9568], ["O", 0.5903, 0.1572, 0.8904], ["La", 0.5539, 0.5084, 0.9523], ["O", 0.9049, 0.7031, 0.8884], ["O", 0.0901, 0.7877, 0.5989], ["La", 0.5625, 0.0513, 0.6702], ["La", 0.2299, 0.0095, 0.4776], ["La", 0.0415, 0.225, 0.7247], ["O", 0.349, 0.596, 0.824], ["O", 0.586, 0.4605, 0.5577], ["O", 0.3191, 0.4243, 0.5738]]}, "structure_after_r2scan": {"lattice_angstrom": [[11.782, 0.0, 0.0], [0.0, 11.782, 0.0], [0.0, 0.0, 33.542]], "sites_fractional": [["Ga", 0.9662, 0.9638, 0.4444], ["In", 0.2908, 0.2843, 0.4416], ["Ga", 0.0293, 0.4878, 0.4346], ["In", 0.2294, 0.7262, 0.4314], ["Ga", 0.5317, 0.0217, 0.4457], ["In", 0.7268, 0.2332, 0.448], ["Ga", 0.4956, 0.4816, 0.4376], ["In", 0.7398, 0.7525, 0.439], ["As", 0.1299, 0.3602, 0.3924], ["As", 0.3961, 0.1277, 0.3988], ["As", 0.104, 0.8754, 0.3941], ["As", 0.3955, 0.6261, 0.3948], ["As", 0.6156, 0.3603, 0.3956], ["As", 0.8854, 0.1283, 0.4031], ["As", 0.609, 0.8785, 0.3952], ["As", 0.8798, 0.6155, 0.3989], ["Ga", 0.9972, 0.2444, 0.3526], ["In", 0.2512, 0.0018, 0.3533], ["Ga", 0.9921, 0.744, 0.3521], ["In", 0.2542, 0.5028, 0.3513], ["Ga", 0.4995, 0.2472, 0.3503], ["In", 0.7533, 0.0045, 0.3542], ["Ga", 0.5009, 0.7535, 0.3505], ["In", 0.7468, 0.4962, 0.3529], ["As", 0.1151, 0.125, 0.3073], ["As", 0.385, 0.375, 0.3073], ["As", 0.1151, 0.625, 0.3073], ["As", 0.385, 0.875, 0.3073], ["As", 0.6151, 0.125, 0.3073], ["As", 0.885, 0.375, 0.3073], ["As", 0.6151, 0.625, 0.3073], ["As", 0.885, 0.875, 0.3073], ["Ga", 0.0, 0.0, 0.2634], ["In", 0.25, 0.25, 0.2634], ["Ga", 0.0, 0.5, 0.2634], ["In", 0.25, 0.75, 0.2634], ["Ga", 0.5, 0.0, 0.2634], ["In", 0.75, 0.25, 0.2634], ["Ga", 0.5, 0.5, 0.2634], ["In", 0.75, 0.75, 0.2634], ["As", 0.1151, 0.375, 0.2195], ["As", 0.385, 0.125, 0.2195], ["As", 0.1151, 0.875, 0.2195], ["As", 0.385, 0.625, 0.2195], ["As", 0.6151, 0.375, 0.2195], ["As", 0.885, 0.125, 0.2195], ["As", 0.6151, 0.875, 0.2195], ["As", 0.885, 0.625, 0.2195], ["Ga", 0.0, 0.25, 0.1756], ["In", 0.25, 0.0, 0.1756], ["Ga", 0.0, 0.75, 0.1756], ["In", 0.25, 0.5, 0.1756], ["Ga", 0.5, 0.25, 0.1756], ["In", 0.75, 0.0, 0.1756], ["Ga", 0.5, 0.75, 0.1756], ["In", 0.75, 0.5, 0.1756], ["As", 0.1151, 0.125, 0.1317], ["As", 0.385, 0.375, 0.1317], ["As", 0.1151, 0.625, 0.1317], ["As", 0.385, 0.875, 0.1317], ["As", 0.6151, 0.125, 0.1317], ["As", 0.885, 0.375, 0.1317], ["As", 0.6151, 0.625, 0.1317], ["As", 0.885, 0.875, 0.1317], ["Ga", 0.9987, 0.0037, 0.0876], ["In", 0.2514, 0.2511, 0.085], ["Ga", 0.0042, 0.4968, 0.0896], ["In", 0.2517, 0.749, 0.0886], ["Ga", 0.5006, 0.001, 0.086], ["In", 0.755, 0.244, 0.0866], ["Ga", 0.4941, 0.5057, 0.0871], ["In", 0.7457, 0.7523, 0.0874], ["As", 0.1158, 0.3851, 0.0409], ["As", 0.3839, 0.1237, 0.0374], ["As", 0.1103, 0.8738, 0.0458], ["As", 0.3719, 0.6231, 0.0411], ["As", 0.6255, 0.3833, 0.0443], ["As", 0.8885, 0.119, 0.0393], ["As", 0.6222, 0.8835, 0.042], ["As", 0.886, 0.6174, 0.0478], ["Ga", 0.9941, 0.2617, 0.9984], ["In", 0.2542, 0.9653, 0.9975], ["Ga", 0.9855, 0.752, 0.0053], ["In", 0.1939, 0.5456, 0.9903], ["Ga", 0.5417, 0.2363, 0.0021], ["In", 0.7722, 0.9828, 0.9907], ["Ga", 0.4841, 0.7675, 0.0039], ["In", 0.7964, 0.4685, 0.0005], ["O", 0.6739, 0.7986, 0.86], ["O", 0.1051, 0.619, 0.4509], ["Ti", 0.8032, 0.672, 0.5781], ["O", 0.117, 0.5534, 0.5452], ["O", 0.2286, 0.2144, 0.4931], ["O", 0.6548, 0.0856, 0.4723], ["La", 0.7464, 0.6755, 0.6767], ["La", 0.9747, 0.4321, 0.6424], ["La", 0.3149, 0.4701, 0.7687], ["O", 0.5608, 0.7079, 0.9611], ["O", 0.8534, 0.0595, 0.5669], ["O", 0.8363, 0.4845, 0.6983], ["O", 0.6517, 0.779, 0.4915], ["La", 0.7248, 0.326, 0.6741], ["O", 0.3291, 0.3342, 0.8808], ["O", 0.0792, 0.6719, 0.9694], ["O", 0.3885, 0.7109, 0.5681], ["La", 0.2776, 0.5528, 0.8907], ["O", 0.6454, 0.1431, 0.9769], ["La", 0.9617, 0.5057, 0.9107], ["O", 0.4939, 0.5416, 0.8883], ["O", 0.3759, 0.1291, 0.8298], ["La", 0.2804, 0.3023, 0.9493], ["O", 0.6057, 0.0844, 0.7856], ["O", 0.5133, 0.3922, 0.8047], ["La", 0.6611, 0.5084, 0.7561], ["O", 0.1165, 0.394, 0.6953], ["O", 0.9996, 0.2062, 0.7986], ["Ti", 0.0113, 0.7515, 0.6464], ["O", 0.6777, 0.7078, 0.6047], ["Ti", 0.5714, 0.4637, 0.8477], ["O", 0.2517, 0.1738, 0.6911], ["O", 0.8405, 0.5092, 0.7908], ["O", 0.3538, 0.1241, 0.9134], ["O", 0.2139, 0.644, 0.7383], ["O", 0.603, 0.541, 0.4728], ["La", 0.0666, 0.7933, 0.9069], ["O", 0.2888, 0.7581, 0.883], ["La", 0.4934, 0.7951, 0.6169], ["O", 0.6877, 0.3809, 0.8706], ["Ti", 0.4199, 0.2031, 0.8732], ["O", 0.3422, 0.7854, 0.6771], ["La", 0.1485, 0.3596, 0.5352], ["O", 0.122, 0.8098, 0.6839], ["La", 0.4768, 0.7329, 0.8506], ["O", 0.8847, 0.3398, 0.9691], ["Ti", 0.6808, 0.4767, 0.5137], ["O", 0.4032, 0.3749, 0.7109], ["O", 0.6158, 0.5094, 0.6827], ["Ti", 0.0909, 0.0765, 0.9238], ["La", 0.9324, 0.8757, 0.7327], ["O", 0.9688, 0.3635, 0.8677], ["O", 0.5174, 0.2313, 0.5695], ["O", 0.2404, 1.0, 0.545], ["O", 0.4588, 0.5901, 0.7309], ["O", 0.5911, 0.8297, 0.6787], ["La", 0.4059, 0.1694, 0.7525], ["O", 0.418, 0.989, 0.6254], ["O", 0.5854, 0.1877, 0.7121], ["La", 0.8108, 0.7119, 0.8171], ["La", 0.7431, 0.9285, 0.5236], ["O", 0.0995, 0.618, 0.8737], ["La", 0.7391, 0.7548, 0.927], ["O", 0.8354, 0.9207, 0.8047], ["O", 0.4828, 0.9259, 0.8795], ["O", 0.7552, 0.2816, 0.7541], ["La", 0.2624, 0.3354, 0.6533], ["O", 0.2778, 0.8049, 0.4825], ["O", 0.9218, 0.2497, 0.678], ["La", 0.8371, 0.3253, 0.819], ["La", 0.4594, 0.7767, 0.508], ["O", 0.7707, 0.0352, 0.715], ["La", 0.9896, 0.6333, 0.5076], ["La", 0.4634, 0.8029, 0.7346], ["La", 0.9043, 0.072, 0.6499], ["O", 0.8008, 0.1418, 0.8598], ["O", 0.3726, 0.8316, 0.8015], ["O", 0.7498, 0.5411, 0.9471], ["La", 0.1426, 0.3053, 0.8331], ["O", 0.805, 0.3586, 0.6101], ["O", 0.7277, 0.3324, 0.5011], ["La", 0.6587, 0.9968, 0.845], ["O", 0.7027, 0.696, 0.748], ["La", 0.4228, 0.0551, 0.5598], ["La", 0.2327, 0.6175, 0.5924], ["La", 0.231, 0.9851, 0.6697], ["La", 0.9906, 0.5482, 0.7429], ["La", 0.7362, 0.2241, 0.5712], ["O", 0.44, 0.9808, 0.4874], ["O", 0.9968, 0.4421, 0.4854], ["O", 0.8554, 0.8703, 0.4629], ["O", 0.044, 0.0283, 0.713], ["Ti", 0.4728, 0.3767, 0.5808], ["O", 0.9899, 0.7261, 0.7792], ["O", 0.5556, 0.9054, 0.5582], ["O", 0.3799, 0.4167, 0.464], ["O", 0.9681, 0.0003, 0.9102], ["O", 0.1848, 0.9587, 0.9384], ["O", 0.1259, 0.4766, 0.7936], ["Ti", 0.6969, 0.1389, 0.7468], ["O", 0.8978, 0.6333, 0.6188], ["O", 0.1066, 0.8824, 0.8443], ["La", 0.5101, 0.0068, 0.9407], ["O", 0.7987, 0.5673, 0.5344], ["O", 0.7035, 0.9597, 0.9331], ["Ti", 0.4593, 0.4984, 0.685], ["O", 0.3426, 0.5041, 0.9576], ["O", 0.0898, 0.0416, 0.6233], ["O", 0.2474, 0.2701, 0.7744], ["O", 0.0411, 0.989, 0.4913], ["O", 0.1142, 0.3518, 0.603], ["O", 0.0949, 0.1888, 0.9637], ["O", 0.7059, 0.1467, 0.6346], ["O", 0.6278, 0.5867, 0.8232], ["O", 0.3344, 0.5643, 0.658], ["La", 0.0495, 0.9533, 0.5657], ["O", 0.1346, 0.1246, 0.8751], ["Ti", 0.225, 0.6826, 0.6871], ["La", 0.1726, 0.7077, 0.8105], ["O", 0.396, 0.8781, 0.9802], ["O", 0.8721, 0.7868, 0.5513], ["La", 0.293, 0.957, 0.8597], ["O", 0.9325, 0.6988, 0.6986], ["O", 0.8798, 0.8311, 0.9759], ["O", 0.476, 0.3869, 0.6342], ["O", 0.4178, 0.9964, 0.7186], ["O", 0.1153, 0.6111, 0.6533], ["O", 0.1384, 0.443, 0.9374], ["La", 0.966, 0.0344, 0.837], ["La", 0.734, 0.2289, 0.9158], ["O", 0.905, 0.866, 0.651], ["O", 0.4827, 0.3113, 0.9586], ["O", 0.5678, 0.1593, 0.887], ["La", 0.5393, 0.5105, 0.9544], ["O", 0.8896, 0.6994, 0.8889], ["O", 0.095, 0.7791, 0.5993], ["La", 0.5754, 0.0302, 0.6692], ["La", 0.2328, 0.0076, 0.4787], ["La", 0.0741, 0.22, 0.7283], ["O", 0.3368, 0.5869, 0.8242], ["O", 0.5856, 0.461, 0.555], ["O", 0.3257, 0.4099, 0.5706]]}, "definitions": "The barrier for holes is the channel's valence edge less the insulator's, and that for electrons is the insulator's conduction edge less the channel's. By our own rule, the glass's valence edge passes over one filled level for every 20 anions, which in oxides usually puts it 0.2 to 0.7 eV under the highest, and with nitrogen can put it further. Its conduction edge passes over up to as many empty levels that are spread over fewer than ten atoms.", "run_times": ["r²SCAN and HSE06 on the channel's crystal in our DFT code (8 atoms): 279 s on 16 vCPUs (AMD EPYC).", "melt, quench and vibrations of the glass with PET-MAD, 6 runs (91 atoms): 893 to 1,368 s each on 4 vCPUs (AMD EPYC, Intel Xeon).", "r²SCAN relaxation of the glass in our DFT code, 6 runs (91 atoms): 183 to 804 s each on 16 vCPUs (AMD EPYC, Intel Xeon).", "levels of the glass in our DFT code, once with HSE06 and twice with dielectric-dependent PBE0, 6 runs (91 atoms): 216 to 385 s each on 16 vCPUs (AMD EPYC).", "melt and quench of the insulator on the channel with PET-MAD, 10 runs (230 atoms): 538 to 1,530 s each on 16 vCPUs (AMD EPYC, Intel Xeon).", "r²SCAN relaxation of the stack in our DFT code, 10 runs (230 atoms): 314 to 923 s each on 16 vCPUs (AMD EPYC)."]}